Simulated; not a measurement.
{"formula": "Sr2(OH)2ICl", "space_group": "P3m1", "property": "orbital make-up of the electronic states", "method": {"name": "r²SCAN, with Löwdin's projections of the states", "program": "our DFT code", "known_error": "In our tests on 61 crystals, our DFT code and VASP agreed within 0.05 eV on a centre and 1 point on a share nine times in ten, but another choice of orbitals often changes a share by 10 to 60% of itself, and typically moves a centre by 0.1 eV, or by 0.3 for an early metal's d and 0.7 for a metal's p."}, "notes": ["Our DFT code projects the states on free atoms' orbitals, made orthogonal by Löwdin's method, and our own script averages over energy, so counts and shares are approximate.", "A shell's centre is the mean energy of the middle 80% of its filled states, over all its element's atoms, and its marks are the means around their 10% and 90% points. Its count includes its share of the bonds, so a formally empty shell has one too.", "What a shell has below the lowest energy that is counted, as in the 2s bands of N, O and F, is left out, so its count can be short.", "Energies are from the valence-band top, and states are counted down to −12 eV. A shell may have gaps between its marks, so its centre is a mean and needn't be a level. Weight in a distant band can pull a mark far out, and the centre too.", "The shares of the highest filled and the lowest empty state are means over any states that are degenerate with them. Those within 0.3 eV can differ, since a flatter band nearby can outweigh that state.", "The empty d shell of Sr is projected on for the shares, and not for the counts.", "The d shell of Sr is wide enough to take in part of the neighbours' states, so its weight in the filled states can be too high.", "These states are calculated without spin–orbit coupling, which would split I 5p.", "The remaining notes are on the crystal's structure and ground state.", "The gap in r²SCAN is typically 20 to 30% too narrow, by our tests.", "With spin–orbit coupling a gap in r²SCAN is usually too narrow, so it needn't be nearer the real one than the gap without."], "caution": "Some of these results are doubtful; see the notes after them.", "values": {"filled_shells": {"O 2p": {"electrons_per_atom": 5.2, "centre_eV": -2.93, "lower_mark_eV": -5.6, "upper_mark_eV": -1.7}, "H 1s": {"electrons_per_atom": 0.3, "centre_eV": -5.6, "lower_mark_eV": -5.7, "upper_mark_eV": -5.4}, "I 5p": {"electrons_per_atom": 5.7, "centre_eV": -1.32, "lower_mark_eV": -2.3, "upper_mark_eV": -0.4}, "Cl 3p": {"electrons_per_atom": 5.8, "centre_eV": -2.89, "lower_mark_eV": -3.2, "upper_mark_eV": -2.1}}, "shares_within_0.3_eV_of_the_valence_band_top_percent": {"I 5p": 94, "Sr 4d": 3, "O 2p": 2, "the rest": 1}, "shares_within_0.3_eV_of_the_conduction_band_bottom_percent": {"Sr 4d": 9, "H 1s": 6, "O 2p": 1, "I 5p": 1, "Cl 3p": 1, "the rest": 82}, "shares_of_the_highest_filled_state_percent": {"I 5p": 95, "O 2p": 2, "Sr 4d": 2}, "shares_of_the_lowest_empty_state_percent": {"Sr 4d": 7, "H 1s": 6, "O 2p": 1, "the rest": 87}}, "structure": {"cell": {"a": 4.219, "c": 10.709}, "sites": [["Sr", "1a", 0, 0, 0], ["Sr", "1b", "1/3", "2/3", 0.459], ["O", "1c", "2/3", "1/3", 0.4019], ["O", "1c", "2/3", "1/3", 0.9421], ["H", "1c", "2/3", "1/3", 0.3116], ["H", "1c", "2/3", "1/3", 0.8517], ["I", "1a", 0, 0, 0.6765], ["Cl", "1b", "1/3", "2/3", 0.1727]], "relaxed_in": "r²SCAN", "starting_structure": "a calculated one from the Open Quantum Materials Database"}, "ground_state": {"method": "r²SCAN", "program": "our DFT code", "energy_above_hull_meV_per_atom": 15, "magnetic_order": "none"}, "notes_on_the_results": {"notes": ["The rest of the states lies in shells that aren't named, such as most elements' outer s, or in no orbital, as between the atoms. At the conduction-band bottom it is so large that the named shells are a poor description. Most metals' empty p shells aren't projected on, so their neighbours' counts and shares take in part of that weight."]}, "run_times": {"this_property": ["Our DFT code, r²SCAN single point with density of states, 2 runs (8 atoms, 147 k-points, 1,350-point k-mesh for the density of states): 13 to 14 s each on 16 vCPUs (Intel Xeon).", "Of these, the runs added for the analysis of the shells (methods run: r²SCAN) used 3.7 vCPU-minutes.", "Of these, the runs added for the analysis of the band edges (methods run: r²SCAN) used 3.5 vCPU-minutes.", "A calculation may also rest on runs that weren't added for it."]}}